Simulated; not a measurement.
{"subject": "Segregation of Ti in place of Si to the (101) twin boundary of NiSi (MnP type)", "series": ["Guests in place of Si at the (101) twin boundary of NiSi (MnP type), in which the guest changes", "Ti in place of Si at the grain boundaries of NiSi (MnP type), in which the boundary changes"], "method": "Plane-wave PAW r²SCAN, at a cutoff of 480 eV, with no spin–orbit coupling, zero-point energy or entropy. The periodic cell has 224 sites and one guest for every 1.01 nm² of the boundary, 10.1 Å from its images. Its size is fixed, and its second boundary, whose atoms are held, is 13.3 Å away. The learned potential PET-MAD proposed forms at the boundary from 50 starts. r²SCAN relaxed 7 of those forms, mostly the likeliest to be lowest. The perfect crystal, in a cell of 96 sites, was searched likewise. Throughout, the perfect crystal included, the guest replaces one Si atom. It may prefer another sort of site, which isn't compared here. The boundary has more symmetry than the whole cell, so some of the forms that were relaxed may be near copies. Only the lowest of any that match is listed. A guest beside a vacancy wasn't tried, and a large one may lie lower there. Relaxations ran to 0.015 eV/Å, looser than the program's default, on 4 k-points with a Gaussian smearing of 0.25 eV. Each energy is a single point on 21 k-points, at a smearing of 0.15 eV, with a search for lower electronic states, extrapolated to no smearing. In those the program solves a few k-points and interpolates to the rest, which isn't its default, and the search's trials take a coarser mesh. The other cells' meshes are about as dense. The other methods are such single points on r²SCAN's lowest structures, scaled to their own volume of NiSi: PBEsol (360 eV, lengths × 0.9978) and RPBE (360 eV, lengths × 1.0162). Neighbours are an element's atoms up to 1.25 times as far as its nearest. A segregation energy is a form's energy less that of the guest's lowest form in the perfect crystal, so a negative one means that the boundary binds it. Whether the guest would dissolve or precipitate isn't tested.", "known_errors": "In our tests on 6 cases in conducting compounds, twice the area moved the lowest segregation energy by 0.03 eV on average (3% of the mean size, and at most 0.05 eV), and the change in the work of separation by 0.02 eV on average (2% of the mean size, and at most 0.03 eV). Harder searches on other potentials found a form over 0.05 eV lower, in the bulk or at the boundary, in 1 of 20 random cases, and on the faces in 1 of 20. The wider cells were of NiAl, RuAl and TiN, the searches were in those, ZrN and TaN, and neither had a silicide or an antisite.", "lab_check": "Too few measurements could be compared to pass or fail our segregation energies in conducting compounds. Against the only one, a loosely measured free energy in NiAl, r²SCAN bound the guest too strongly, by 438% of the measured size.", "clean_boundary": {"method": "r²SCAN", "crystal": "MnP type", "disorientation_deg": 85.01, "energy_J_m2": 0.573, "excess_volume_A": 0.15, "work_of_separation_J_m2": 3.5, "roomiest_hole_radius_A": 2.06, "roomiest_hole_radius_in_the_bulk_A": 1.93, "repeat_in_coincidence_cells": 2, "found_by": "A search of 978 trials on interatomic potentials, ranked by the learned PET-MAD, varied the grains' slide, the boundary's number of atoms and its repeat, at the crystal's composition. r²SCAN relaxed the lowest candidates, and this is the lowest of those that ended soundly, or the simplest that ties with it."}, "in_the_perfect_crystal": [{"form": "in place of Si", "r²SCAN": {"site_without_the_guest": {"neighbours": "6 Ni at a mean 2.34 Å and 4 Si at a mean 2.91 Å", "Voronoi_volume_A3": 12.3}, "guest_to_neighbours_A": {"Ni": [2.35, 2.35, 2.48, 2.48, 2.48, 2.56], "Si": [2.74, 2.74, 2.93, 2.96, 3.07, 3.07, 3.38, 3.39]}, "guest_Voronoi_volume_A3": 13.3, "largest_move_of_the_host_A": 0.23, "guest_Bader_charge_e": 1.45}}], "at_the_boundary": [{"form": "in place of Si, 0.2 Å from the plane (the roomiest site)", "r²SCAN": {"site_without_the_guest": {"neighbours": "5 Ni at a mean 2.33 Å and 5 Si at a mean 2.96 Å", "Voronoi_volume_A3": 13.5}, "guest_to_neighbours_A": {"Ni": [2.41, 2.47, 2.47, 2.48, 2.48, 3.01], "Si": [2.77, 2.77, 2.95, 3.05, 3.05, 3.46, 3.46]}, "guest_Voronoi_volume_A3": 14.7, "largest_move_of_the_host_A": 0.24, "guest_Bader_charge_e": 1.47, "segregation_energy_eV": -1.03}}, {"form": "in place of Si, 1.8 Å from the plane", "r²SCAN": {"site_without_the_guest": {"neighbours": "5 Ni at a mean 2.34 Å and 5 Si at a mean 2.83 Å", "Voronoi_volume_A3": 13.4}, "guest_to_neighbours_A": {"Ni": [2.32, 2.37, 2.4, 2.55, 2.57], "Si": [2.69, 2.74, 2.74, 2.78, 2.92, 3.31]}, "guest_Voronoi_volume_A3": 14.1, "largest_move_of_the_host_A": 0.23, "guest_Bader_charge_e": 1.47, "segregation_energy_eV": -0.46}}, {"form": "in place of Si, 3.3 Å from the plane (the tightest site)", "r²SCAN": {"site_without_the_guest": {"neighbours": "6 Ni at a mean 2.31 Å and 6 Si at a mean 3.03 Å", "Voronoi_volume_A3": 12.0}, "guest_off_that_site_A": 0.31, "guest_to_neighbours_A": {"Ni": [2.42, 2.42, 2.47, 2.49, 2.53, 2.54], "Si": [2.67, 2.67, 2.74, 3.08, 3.21, 3.22]}, "guest_Voronoi_volume_A3": 13.6, "largest_move_of_the_host_A": 0.82, "guest_Bader_charge_e": 1.45, "segregation_energy_eV": -0.25}}], "lowest_form": {"segregation_energy_eV": {"r²SCAN": -1.03, "PBEsol": -0.96, "RPBE": -0.91}, "agreement": "The methods agree on the sign. In r²SCAN, PBEsol and RPBE the boundary binds the guest. They span 0.12 eV, or 12% of the largest."}, "cohesion": {"method": "The cell is parted at the weakest cut that was found for the clean boundary (others may be as weak) by 13 Å of vacuum, with a dipole correction, and relaxed. The change in the work of separation is the guest's energy on the faces less that in its lowest form at the boundary (Rice and Wang's measure), so a positive one strengthens it and a negative one embrittles it. This is ideal brittle parting, with no plasticity, and it matters only as far as the guest gathers there. r²SCAN relaxed 4 of the potential's forms on the faces.", "lab_check": "Too few measurements could be compared to pass or fail our changes to cohesion in conducting compounds. r²SCAN had the right sign for 0 of 2 guests that mechanical tests find to strengthen NiAl's boundaries, or for 2 of 2 with the guest left where the cut finds it. No other compound was checked.", "doubts": ["Some of these results are doubtful; see the notes after them."], "with_the_guest_in_its_lowest_form_on_or_just_under_either_face": {"form": "in place of Si, 2.2 Å beneath the outermost plane of a face that ends in Ni and Si", "r²SCAN": {"site_without_the_guest": {"neighbours": "5 Ni at a mean 2.29 Å and 4 Si at a mean 2.71 Å", "Voronoi_volume_A3": 12.4}, "guest_off_that_site_A": 0.37, "guest_to_neighbours_A": {"Ni": [2.28, 2.29, 2.41, 2.58, 2.63], "Si": [2.56, 2.75, 2.77, 2.83, 2.95, 3.19]}, "guest_Voronoi_volume_A3": 13.7, "largest_move_of_the_host_A": 0.54, "guest_Bader_charge_e": 1.45, "change_in_work_function_eV": -0.15}}, "with_the_guest_left_where_that_cut_finds_it": {"form": "0.2 Å beneath the outermost plane of a face that ends in Ni and Si, with one Si site left empty 1.6 Å away", "r²SCAN": {"site_without_the_guest": {"neighbours": "5 Ni at a mean 2.47 Å and 2 Si at a mean 2.53 Å"}, "guest_off_that_site_A": 1.6, "guest_to_neighbours_A": {"Ni": [2.29, 2.6, 2.6], "Si": [2.82, 2.82, 2.87, 2.93, 2.93]}, "largest_move_of_the_host_A": 0.44, "guest_Bader_charge_e": 1.38, "change_in_work_function_eV": -0.39, "segregation_energy_eV": -0.67}, "change_in_work_of_separation_eV_per_guest": {"r²SCAN": 0.36, "PBEsol": 0.34, "RPBE": 0.35}}, "notes_on_the_results": {"doubts": ["So its faces are metastable, and the value of a guest that disturbs them is unsure by up to about 1.3 eV."]}}, "structure": {"about": "The lowest form at the boundary, relaxed in r²SCAN, in Å, from the guest outwards. The boundary is normal to z.", "cell": [[6.689, 7.559, 0.0], [-6.689, 7.559, 0.0], [0.0, 0.0, 26.658]], "atoms": "Ti 0.00 0.00 0.00; Ni 0.00 1.07 2.16; Ni -2.08 -1.33 0.00; Ni 2.09 -1.32 0.00; Ni 1.77 0.96 -1.45; Ni -1.77 0.96 -1.45; Si -1.69 -0.49 2.14; Si 1.69 -0.49 2.14; Si 0.00 0.71 -2.87; Ni 0.00 -2.63 -1.47; Si -1.69 -1.21 -2.23; Si 1.69 -1.21 -2.23; Ni -1.91 2.39 0.68; Ni 1.91 2.39 0.68; Si -3.41 0.58 0.07; Si 3.41 0.58 0.07; Si 0.00 3.64 0.51; Si 0.00 -3.70 0.52; Ni 1.58 -2.82 2.03; Ni -1.57 -2.82 2.03; Si 1.69 3.22 -1.50; Si -1.69 3.23 -1.50; Ni 0.00 -1.50 -3.80; Si 0.00 -0.02 4.18; Si -1.68 2.52 2.92; Si 1.69 2.52 2.92; Ni 3.41 1.05 2.25; Ni -3.41 1.05 2.25; Si 3.44 0.70 -2.94; Si -3.44 0.70 -2.94; Ni -1.69 2.20 -3.72; Ni 1.69 2.20 -3.72; Ni 3.37 -2.75 -1.60; Ni -3.37 -2.75 -1.60; Si -3.38 -3.23 0.61; Si 3.38 -3.23 0.61; Si 0.00 -3.08 3.63; Si 1.66 -4.28 -1.50; Si -1.66 -4.28 -1.50; Ni -1.69 -1.56 4.34; Ni 1.69 -1.56 4.34; Ni -4.80 -1.35 -0.02; Ni 4.80 -1.35 -0.02; Ni 0.00 2.23 4.47; Ni 0.00 4.80 -1.47; Si 0.00 -3.73 -3.50; Si 0.00 3.74 -3.52; Ni 0.00 0.70 -5.17; Ni 3.35 -1.51 -3.82; Ni -3.35 -1.51 -3.82; Ni -1.52 4.68 2.02; Ni 1.52 4.68 2.02; Si -3.36 -0.01 4.21; Si 3.36 -0.01 4.21; Ni -5.17 0.95 -1.38; Ni 5.17 0.95 -1.38; Ni -1.88 -5.07 0.67; Ni 1.88 -5.07 0.67; Si 5.05 -0.56 2.15; Si -5.05 -0.56 2.15; Si -5.03 -1.24 -2.26; Si 5.03 -1.24 -2.26; Si -1.68 -0.86 -5.35; Si 1.67 -0.87 -5.36; Si 0.00 4.43 3.65; Si -3.36 -3.08 3.52; Si 3.37 -3.08 3.52; Si 1.66 -4.98 2.92; Si -1.65 -4.98 2.92; Ni -3.36 2.28 4.47; Ni 3.36 2.28 4.47; Ni -1.68 0.64 5.79; Ni 1.68 0.63 5.79; Si -3.36 3.76 -3.57; Si 3.36 3.76 -3.57; Ni 3.36 0.71 -5.21; Ni -3.37 0.71 -5.21; Ni -1.67 -3.13 -5.15; Ni 1.67 -3.13 -5.15; Si -1.67 2.20 -5.97; Si 1.67 2.20 -5.98; Ni 0.00 -3.07 5.87; Ni -1.62 -5.33 -3.73; Ni 1.63 -5.33 -3.73; Ni -5.01 -1.58 4.36; Ni 0.00 -6.49 2.14; Ni 5.02 -1.58 4.36; Si -1.68 2.90 6.01; Si 1.68 2.89 6.02; Ni 0.00 -5.30 4.47; Ni -1.67 4.40 -5.14; Ni 1.67 4.40 -5.14; Si -1.68 -1.56 6.62; Si 1.68 -1.57 6.62; Ni 0.00 6.00 -3.82; Si 0.00 -0.32 -7.30; Si 0.00 0.36 7.36; Ni 0.00 4.48 5.87; Ni 3.35 -3.07 5.83; Ni -3.35 -3.07 5.83; Si 5.02 -0.89 -5.37; Si -5.02 -0.90 -5.38; Si 0.00 -3.41 -6.72; Si 0.00 -6.91 -3.01; Si 0.00 7.54 0.13; Ni 5.02 0.64 5.79; Ni -5.02 0.64 5.79; Si -1.67 -4.65 6.01; Ni 0.00 1.93 -7.55; Si 1.67 -4.66 6.03; Ni -1.67 -1.90 -7.46; Si 0.00 4.13 -6.72; Ni 1.68 -1.90 -7.50; Si -3.35 -0.33 -7.32; Si 3.35 -0.33 -7.32; Si 3.35 0.36 7.36; Si -3.35 0.36 7.36; Si -1.67 -5.33 -5.99; Si 1.67 -5.34 -6.00; Si 3.35 -3.42 -6.71; Si -3.35 -3.42 -6.71; Ni 0.00 -1.84 8.20; Si 5.02 -1.56 6.62; Si -5.02 -1.57 6.63; Ni -3.34 1.94 -7.55; Ni 3.35 1.94 -7.55; Ni -1.67 1.87 8.11; Ni 1.68 1.87 8.15; Ni 0.00 -6.85 -5.24; Si 0.00 7.55 4.18; Si 0.00 3.45 7.98; Si 0.00 -4.10 7.97; Ni 1.67 0.30 -8.86; Ni -1.67 0.33 -8.87; Ni -3.34 -1.84 8.20; Ni 3.35 -1.84 8.20; Si -3.34 3.46 7.96; Si 3.35 3.46 7.96; Ni 0.00 -5.62 -7.56; Ni -1.67 5.64 -7.47; Ni 1.67 5.64 -7.51; Ni 0.00 -3.41 -8.98; Si 1.67 2.58 -9.12; Ni 0.01 0.37 9.62; Si -1.67 2.58 -9.18; Ni 5.02 1.87 8.11; Ni -5.02 1.87 8.15; Ni 0.00 4.15 -8.98; Si 1.67 -1.19 9.77; Ni 0.00 5.71 8.20; Si -1.67 -1.87 -9.69; Si -1.67 -1.19 9.82; Si 1.67 -1.91 -9.81; Ni 3.34 -3.41 -8.98; Ni -3.35 -3.41 -8.98; Ni -5.02 0.30 -8.87; Ni 3.34 0.37 9.63; Ni -3.35 0.37 9.63; Ni 5.02 0.33 -8.88; Ni -1.67 -3.45 9.52; Ni 1.67 -3.48 9.51; Si 0.00 7.23 -7.33; Si 0.00 -7.20 7.36; Si 0.00 0.03 -10.42; Ni 1.67 4.08 9.51; Ni -1.67 4.11 9.52; Si 1.68 -4.97 -9.12; Si -1.67 -4.97 -9.18; Si -1.67 1.91 10.34; Si 1.67 1.87 10.46; Si 3.34 0.03 -10.42; Si -3.35 0.03 -10.42; Si -5.02 -1.20 9.77; Si 5.02 -1.87 -9.70; Si 5.02 -1.19 9.83; Ni 1.67 1.54 -11.10; Ni -1.67 1.50 -11.23; Si 1.67 5.65 -9.82; Ni -0.13 -2.14 -11.31; Si 0.00 3.10 -11.18; Si 0.00 -3.75 11.07; Si 0.00 3.81 11.07; Si -5.02 1.87 10.46; Si 0.00 -0.68 11.83; Si -1.67 -5.65 10.34; Ni -3.22 -2.14 -11.31; Ni 0.01 -7.19 9.63; Ni 3.47 -2.14 -11.31; Si 0.00 -4.46 -11.18; Ni -0.13 1.64 11.95; Ni 1.67 -2.24 11.74; Si -3.34 3.10 -11.18; Si 3.35 3.10 -11.18; Si 3.34 -3.75 11.07; Si -3.35 -3.75 11.07; Ni -1.67 -2.28 11.87; Ni -5.01 1.54 -11.10; Si -3.34 -0.68 11.83; Si 3.35 -0.68 11.83; Ni 5.02 1.50 -11.23; Ni -3.22 1.64 11.95; Ni -0.13 5.42 -11.31; Ni 3.47 1.64 11.95; Ni 0.27 0.11 -12.66; Si 0.00 -7.53 -10.42; Si 1.67 -1.81 -12.71; Si -1.67 -1.15 -12.80; Ni 1.67 5.32 11.74; Ni 3.08 0.11 -12.66; Ni -1.67 5.28 11.87; Ni -3.61 0.11 -12.66; Ni -0.13 -5.92 11.95; Si 1.67 1.97 -13.31; Si -1.67 2.63 -13.21; Si 0.00 6.88 11.83; Si -5.02 -1.81 -12.71; Si 5.02 -1.15 -12.80; Ni 0.27 -3.67 13.31; Ni 0.27 3.89 13.31; Ni 3.08 -3.67 13.31; Ni -6.42 0.11 -12.66; Si -1.67 -4.93 -13.21; Ni 3.08 3.89 13.31; Si 1.67 -5.59 -13.31"}, "run_times": ["relaxations with the learned potential PET-MAD, which propose the guest's sites, 3 runs (96 to 224 atoms): 56 to 471 s each on 16 vCPUs (AMD EPYC, Intel Xeon).", "r²SCAN relaxation, 2 runs (96 atoms): 98 to 139 s each on 8 vCPUs (AMD EPYC).", "r²SCAN single point, with a search for lower electronic states, in the DFT code, 2 runs (96 atoms): 336 to 547 s each on 8 vCPUs (AMD EPYC).", "PBEsol stresses of the perfect crystal, for its lattice, in the DFT code (8 atoms): 54 s on 16 vCPUs (AMD EPYC).", "PBEsol single point, with a search for lower electronic states, in the DFT code, 2 runs (96 atoms): 165 to 503 s each on 8 vCPUs (AMD EPYC, Intel Xeon).", "RPBE stresses of the perfect crystal, for its lattice, in the DFT code (8 atoms): 49 s on 16 vCPUs (AMD EPYC).", "RPBE single point, with a search for lower electronic states, in the DFT code, 2 runs (96 atoms): 156 to 258 s each on 8 vCPUs (AMD EPYC).", "r²SCAN relaxation (224 atoms): 14 s on one H200.", "r²SCAN relaxation, 16 runs (224 atoms): 176 to 1,162 s each on 16 vCPUs (AMD EPYC, AMD EPYC 9755, Intel Xeon).", "r²SCAN single point, with a search for lower electronic states, in the DFT code, 2 runs (224 atoms): 51 to 81 s each on one H200.", "r²SCAN single point, with a search for lower electronic states, in the DFT code, 8 runs (224 atoms): 700 to 1,518 s each on 32 vCPUs (AMD EPYC, Intel Xeon).", "PBEsol single point, with a search for lower electronic states, in the DFT code (224 atoms): 528 s on 16 vCPUs (AMD EPYC).", "PBEsol single point, with a search for lower electronic states, in the DFT code, 4 runs (224 atoms): 30 to 46 s each on one H100.", "RPBE single point, with a search for lower electronic states, in the DFT code (224 atoms): 876 s on 16 vCPUs (Intel Xeon).", "RPBE single point, with a search for lower electronic states, in the DFT code, 2 runs (224 atoms): 33 to 40 s each on one H200.", "r²SCAN relaxation (224 atoms): 20 s on one H100.", "RPBE single point, with a search for lower electronic states, in the DFT code, 2 runs (224 atoms): 42 s each on one H100."]}